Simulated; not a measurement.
{"material": "amorphous Hf₀.₉Si₀.₁O₂ on InP", "family": "amorphous insulators on silicon, germanium and other cubic channels", "design": {"channel": "InP", "host": "Hf", "guest": "Si", "share": 0.1, "nitrogen": 0}, "what": "one cell of amorphous Hf₀.₉Si₀.₁O₂", "formula": "Hf30O66Si3", "method": "Quenched from the melt with the learned potential PET-MAD, which also gave the vibrations, and relaxed with its cell in r²SCAN (our DFT code). The gap with vibrations is from one snapshot, so its difference from the gap at rest is noisy. A gap is at Γ. It passes over one filled level for every 20 anions, and up to as many empty ones that are spread over fewer than ten atoms. The optical permittivity is from r²SCAN in VASP.", "check_against_measurements": {"summary": "This method failed its check, against internal photoemission from one group on 12 channels and photoemission from seven groups on silicon. Between channels, a change in the insulator's conduction edge over the channel's valence edge was 0.68 eV off (root mean square), where 0.5 was allowed and predicting no change gives 0.70. A change of insulator was 0.69 eV off for electrons, against 0.64, and 0.87 for holes, against 0.92. Without silica, both were about twice as far off as predicting no change. Against internal photoemission, the conduction edges of insulators other than silica lay 0.5 eV too low on silicon, on average, and 0.5 eV too high on germanium. Barriers for holes were 0.7 eV too high on average, and Al₂O₃'s and HfO₂'s on silicon 0.9 to 2.3 eV too high. Nine of the alloy channels weren't compared, SiGe among them. The channel's gap, which the barrier for electrons subtracts, is unchecked, as are the density, the permittivity and the bonds.", "properties": {}}, "caveats": ["By our own rule, a cell is partly crystallised if its cations' strongest Bragg peak is over half a perfect crystal's. Glassy ones have 0.15 to 0.4 of it, and some lie between.", "The hybrid's gaps of these glasses can miss those of real films by about 2 eV either way. Silica's is 9.9 eV against a measured 8.9 (Afanas'ev and Stesmans, 2000)."], "quench_ps": 14.4, "partly_crystallised": false, "density_g_cm3": 8.299, "optical_permittivity_zz": 3.872, "gap_ev": {"r2scan": 4.835, "hse06": 5.927, "dielectric_dependent_pbe0": 6.763, "dielectric_dependent_pbe0_with_vibrations": 6.502}, "cations": {"Hf": {"anions_around": 6.333, "median_bond_angstrom": 2.093}, "Si": {"anions_around": 4.0, "median_bond_angstrom": 1.634}}, "largest_force_left_ev_angstrom": 0.038, "structure_from_learned_potential": {"lattice_angstrom": [[10.915, 0.0, 0.0], [0.0, 10.915, 0.0], [0.0, 0.0, 10.915]], "sites_fractional": [["O", 0.4997, 0.9457, 0.5412], ["Hf", 0.0821, 0.3927, 0.5691], ["Hf", 0.0331, 0.0891, 0.3128], ["Hf", 0.8272, 0.2464, 0.6184], ["O", 0.5902, 0.0778, 0.3063], ["O", 0.9793, 0.5313, 0.3031], ["O", 0.3958, 0.8636, 0.3121], ["Hf", 0.8648, 0.8499, 0.1755], ["Hf", 0.1646, 0.3381, 0.0149], ["Si", 0.6403, 0.4106, 0.7963], ["O", 0.6606, 0.1862, 0.0397], ["O", 0.9119, 0.2169, 0.2426], ["Hf", 0.4085, 0.0414, 0.2605], ["Hf", 0.7405, 0.1268, 0.2068], ["O", 0.1479, 0.0551, 0.7047], ["O", 0.83, 0.8841, 0.873], ["O", 0.9757, 0.7331, 0.1026], ["O", 0.9079, 0.3642, 0.4833], ["Hf", 0.6466, 0.6775, 0.6464], ["O", 0.0779, 0.8307, 0.6951], ["Hf", 0.9925, 0.6478, 0.6977], ["Hf", 0.3493, 0.3225, 0.7723], ["O", 0.0876, 0.9678, 0.9014], ["O", 0.3003, 0.8864, 0.7941], ["O", 0.8405, 0.0008, 0.3066], ["O", 0.9448, 0.7752, 0.533], ["O", 0.3855, 0.1607, 0.4239], ["O", 0.9004, 0.6455, 0.873], ["O", 0.1428, 0.7475, 0.3395], ["Hf", 0.85, 0.3951, 0.2761], ["O", 0.0281, 0.9759, 0.4537], ["O", 0.0108, 0.2417, 0.6611], ["Hf", 0.1838, 0.9904, 0.0754], ["O", 0.7183, 0.835, 0.5903], ["O", 0.5361, 0.3105, 0.8389], ["O", 0.1482, 0.1566, 0.0138], ["O", 0.5894, 0.0032, 0.8291], ["Hf", 0.1061, 0.6672, 0.0055], ["O", 0.0583, 0.4893, 0.9925], ["O", 0.8193, 0.6027, 0.6176], ["O", 0.647, 0.2741, 0.5648], ["O", 0.5406, 0.4736, 0.1323], ["Hf", 0.8781, 0.6224, 0.4373], ["O", 0.2652, 0.944, 0.514], ["O", 0.1549, 0.6683, 0.827], ["O", 0.23, 0.6048, 0.1318], ["Hf", 0.0396, 0.1601, 0.8312], ["O", 0.745, 0.7336, 0.0492], ["O", 0.461, 0.3939, 0.3752], ["Hf", 0.8343, 0.9194, 0.4819], ["O", 0.1853, 0.3684, 0.1968], ["O", 0.3627, 0.6303, 0.3186], ["Hf", 0.5155, 0.312, 0.0501], ["O", 0.7798, 0.3592, 0.7746], ["O", 0.4238, 0.6825, 0.96], ["O", 0.1386, 0.2115, 0.4251], ["O", 0.2121, 0.4429, 0.4236], ["O", 0.5413, 0.6986, 0.1799], ["O", 0.5536, 0.6642, 0.4743], ["Hf", 0.7401, 0.0447, 0.9087], ["O", 0.8551, 0.1263, 0.7966], ["O", 0.375, 0.9627, 0.1007], ["O", 0.6677, 0.7019, 0.8395], ["O", 0.8223, 0.7709, 0.3361], ["O", 0.4798, 0.7652, 0.6912], ["Hf", 0.3602, 0.7498, 0.1576], ["Hf", 0.2852, 0.302, 0.3306], ["Hf", 0.333, 0.6762, 0.7734], ["Si", 0.1565, 0.9238, 0.7773], ["O", 0.2759, 0.715, 0.5834], ["Hf", 0.884, 0.4407, 0.9313], ["O", 0.814, 0.0882, 0.5399], ["O", 0.2166, 0.8113, 0.0466], ["Hf", 0.539, 0.557, 0.3164], ["O", 0.0262, 0.9641, 0.1712], ["Hf", 0.2474, 0.1247, 0.5615], ["O", 0.7699, 0.9854, 0.0847], ["Hf", 0.5877, 0.6255, 0.0149], ["O", 0.2544, 0.309, 0.6087], ["O", 0.3466, 0.5014, 0.7553], ["Hf", 0.563, 0.2431, 0.4155], ["O", 0.6716, 0.4751, 0.9312], ["O", 0.4245, 0.2286, 0.189], ["O", 0.0206, 0.4731, 0.7278], ["O", 0.688, 0.2921, 0.2878], ["O", 0.7312, 0.5279, 0.3523], ["O", 0.0537, 0.5845, 0.5268], ["Hf", 0.4161, 0.793, 0.4861], ["O", 0.2183, 0.0815, 0.2476], ["O", 0.8338, 0.4358, 0.1036], ["O", 0.3498, 0.3445, 0.974], ["Hf", 0.4606, 0.9645, 0.7145], ["Hf", 0.1282, 0.8192, 0.5037], ["Hf", 0.1656, 0.572, 0.3038], ["O", 0.1799, 0.2896, 0.8301], ["O", 0.5929, 0.5043, 0.6964], ["O", 0.3836, 0.1329, 0.6968], ["O", 0.9684, 0.2837, 0.9495], ["Si", 0.7929, 0.748, 0.9065]]}, "structure_after_r2scan": {"lattice_angstrom": [[10.849, -0.113, -0.052], [-0.113, 11.191, -0.019], [-0.052, -0.019, 10.705]], "sites_fractional": [["O", 0.5061, 0.9334, 0.5201], ["Hf", 0.077, 0.3919, 0.5752], ["Hf", 0.0273, 0.0885, 0.3116], ["Hf", 0.8271, 0.2374, 0.62], ["O", 0.5865, 0.0828, 0.3089], ["O", 0.9779, 0.5297, 0.3003], ["O", 0.3923, 0.8602, 0.2972], ["Hf", 0.8625, 0.8533, 0.1723], ["Hf", 0.161, 0.3392, 0.0168], ["Si", 0.6442, 0.4143, 0.7935], ["O", 0.6539, 0.1791, 0.0366], ["O", 0.9071, 0.2145, 0.2405], ["Hf", 0.4018, 0.0403, 0.2688], ["Hf", 0.7362, 0.1236, 0.2061], ["O", 0.1425, 0.0543, 0.7078], ["O", 0.8283, 0.887, 0.8776], ["O", 0.9771, 0.7387, 0.1042], ["O", 0.9094, 0.3537, 0.4836], ["Hf", 0.6474, 0.6779, 0.6454], ["O", 0.0785, 0.8319, 0.6969], ["Hf", 0.9945, 0.6499, 0.6943], ["Hf", 0.3514, 0.3243, 0.7732], ["O", 0.0918, 0.9671, 0.9061], ["O", 0.3023, 0.8878, 0.7914], ["O", 0.8366, 0.0005, 0.3094], ["O", 0.9522, 0.7724, 0.5284], ["O", 0.3815, 0.1655, 0.4285], ["O", 0.9033, 0.6554, 0.8711], ["O", 0.1456, 0.745, 0.3449], ["Hf", 0.8506, 0.3896, 0.2725], ["O", 0.0327, 0.9792, 0.4573], ["O", 0.0123, 0.2413, 0.6673], ["Hf", 0.187, 0.9942, 0.0779], ["O", 0.7268, 0.8316, 0.5973], ["O", 0.5381, 0.3191, 0.8416], ["O", 0.1336, 0.1593, 0.0281], ["O", 0.5848, 0.9984, 0.8118], ["Hf", 0.1061, 0.6717, 0.0086], ["O", 0.0653, 0.4948, 0.9912], ["O", 0.8188, 0.6056, 0.6126], ["O", 0.6501, 0.2644, 0.5586], ["O", 0.5449, 0.4699, 0.1276], ["Hf", 0.8777, 0.6246, 0.4301], ["O", 0.2749, 0.9502, 0.5276], ["O", 0.1573, 0.6712, 0.8267], ["O", 0.2253, 0.6049, 0.1379], ["Hf", 0.0383, 0.1562, 0.839], ["O", 0.7459, 0.7336, 0.0507], ["O", 0.4617, 0.3991, 0.3826], ["Hf", 0.8387, 0.9156, 0.4853], ["O", 0.1887, 0.3734, 0.2015], ["O", 0.3663, 0.63, 0.3257], ["Hf", 0.5134, 0.3056, 0.059], ["O", 0.7796, 0.3572, 0.7691], ["O", 0.4241, 0.677, 0.9591], ["O", 0.1339, 0.2141, 0.4218], ["O", 0.2108, 0.4461, 0.434], ["O", 0.5453, 0.6888, 0.1815], ["O", 0.5621, 0.6649, 0.4683], ["Hf", 0.7292, 0.0405, 0.9066], ["O", 0.8513, 0.1267, 0.8047], ["O", 0.3743, 0.0089, 0.0924], ["O", 0.6666, 0.7048, 0.8385], ["O", 0.8217, 0.772, 0.3339], ["O", 0.4781, 0.7635, 0.6813], ["Hf", 0.3616, 0.7339, 0.1583], ["Hf", 0.2847, 0.3092, 0.3409], ["Hf", 0.3337, 0.6737, 0.7695], ["Si", 0.1591, 0.9258, 0.7791], ["O", 0.2725, 0.7153, 0.5784], ["Hf", 0.8917, 0.4446, 0.92], ["O", 0.8207, 0.0795, 0.5471], ["O", 0.2251, 0.8149, 0.0571], ["Hf", 0.545, 0.5512, 0.3157], ["O", 0.0199, 0.9656, 0.1692], ["Hf", 0.2381, 0.1284, 0.5636], ["O", 0.757, 0.9823, 0.0862], ["Hf", 0.591, 0.6218, 0.0121], ["O", 0.2536, 0.3078, 0.6083], ["O", 0.3417, 0.5012, 0.7573], ["Hf", 0.5589, 0.2458, 0.4077], ["O", 0.6867, 0.4861, 0.9233], ["O", 0.4233, 0.2362, 0.2051], ["O", 0.0126, 0.4762, 0.735], ["O", 0.6834, 0.2929, 0.275], ["O", 0.7324, 0.5228, 0.3503], ["O", 0.0483, 0.5769, 0.5258], ["Hf", 0.4191, 0.7801, 0.4742], ["O", 0.2125, 0.0658, 0.2601], ["O", 0.8425, 0.4312, 0.099], ["O", 0.3502, 0.3405, 0.9791], ["Hf", 0.453, 0.9654, 0.6924], ["Hf", 0.1334, 0.8296, 0.5046], ["Hf", 0.1625, 0.5715, 0.315], ["O", 0.1848, 0.2795, 0.8337], ["O", 0.5938, 0.5046, 0.6915], ["O", 0.3835, 0.1339, 0.6925], ["O", 0.9735, 0.2923, 0.9431], ["Si", 0.7941, 0.7517, 0.9061]]}, "run_times": ["r²SCAN and HSE06 on the channel's crystal in our DFT code (8 atoms): 28 s on 16 vCPUs (AMD EPYC).", "melt, quench and vibrations of the glass with PET-MAD, 6 runs (99 atoms): 1,576 to 2,757 s each on 4 vCPUs (AMD EPYC).", "r²SCAN relaxation of the glass in our DFT code, 6 runs (99 atoms): 158 to 299 s each on 16 vCPUs (AMD EPYC, Intel Xeon).", "levels of the glass in our DFT code, once with HSE06 and twice with dielectric-dependent PBE0, 6 runs (99 atoms): 419 to 753 s each on 16 vCPUs (AMD EPYC, Intel Xeon).", "melt and quench of the insulator on the channel with PET-MAD, 10 runs (241 atoms): 789 to 1,068 s each on 16 vCPUs (AMD EPYC, Intel Xeon).", "r²SCAN relaxation of the stack in our DFT code, 10 runs (241 atoms): 368 to 852 s each on 16 vCPUs (AMD EPYC, Intel Xeon)."]}